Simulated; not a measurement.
{"material": "amorphous SiO₂/largely crystalline HfO₂ with an oxide layer of 75% Sn and 25% W", "family": "dipole layers between amorphous silica and largely crystalline hafnia", "design": {"dopant": "Sn", "codopant": "W", "share": 25}, "added_cations_1e14_per_cm2": {"Sn": 5.44, "W": 1.81}, "method": "Learned potentials made this structure. NEP89 quenched the two films, and PET-MAD relaxed them, and then, with every mass set to 25 u, melted the middle of the stack at 5000 K, held it at 3200 K for 4.5 ps, cooled it to 1400 K in 9 ps and then to 100 K, and relaxed it. r²SCAN at 500 eV (PAW, Γ point, dipole correction) then relaxed it for up to 12 steps, towards 0.12 eV/Å. Atoms tagged 0 stayed where the potentials put them, and those tagged 2 moved as one body. The undoped stacks' and crystalline oxides' values were calculated beforehand in the DFT code, with the same PAW files. A threshold shift is the vacuum step of a blank, which is the same stack with a layer of HfO₂, less this stack's.", "check_against_measurements": "This method missed its check: for six elements, differences between mean shifts were 0.32 V off, where 0.25 was allowed and predicting no change gives 0.44. That supports a large change's direction, and not its size. The other quantities are unchecked. No measured shift was compared for Sn. No measured shift was compared for W.", "limits": "There is no silicon channel, gate metal or fixed charge, and the layer was put at the interface by hand. The potentials have no explicit long-range electrostatics. PET-MAD's energies favour large dipoles more than r²SCAN's do, so it probably exaggerates differences between layers. The slab's free faces can set its gap. The melt's height is fixed by an assumed volume for each oxide, which the added thickness mostly repeats.", "note": "This is one small glass. Its step scatters from glass to glass by 0.6 to 1.2 V, depending on the layer, so only the mean of many is a prediction. A state's shares are as the DFT code divides it among the atoms, and another division would give other shares.", "zero_of_the_shifts": "The blank only adds HfO₂ to HfO₂, which should shift nothing, yet its vacuum step lies 0.26 ± 0.05 V from that of the stack with no layer, for an unknown cause. So the zero of these shifts is unsure by about that much, and those from the blank were mostly more negative than the measured ones. This layer's mean shift is negative from the blank and positive from the stack with no layer, so the calculation doesn't show which way it moves a threshold.", "threshold_shift_of_all_cells_V": {"mean": -0.111, "standard_error": 0.076, "cells": 116, "mean_from_the_stack_with_no_layer": 0.153}, "r2SCAN": {"vacuum_step_hafnia_less_silica_eV": -2.603, "slab_gap_eV": 3.286, "highest_filled_state_shares": {"O": 0.95, "Si": 0.0, "Hf": 0.03, "Sn": 0.01, "W": 0.0}, "lowest_empty_state_shares": {"O": 0.45, "Si": 0.01, "Hf": 0.07, "Sn": 0.12, "W": 0.35}, "threshold_shift_V": 1.637, "largest_force_left_eV_per_angstrom": 0.097, "dopants": {"Sn": {"effective_coordination_number": 4.95, "oxygen_bond_angstrom": 2.025, "share_of_its_oxygens_on_Si": 0.22, "share_of_its_oxygens_on_Hf": 0.65}, "W": {"effective_coordination_number": 5.13, "oxygen_bond_angstrom": 1.865, "share_of_its_oxygens_on_Si": 0.6, "share_of_its_oxygens_on_Hf": 0.1}}, "Si_O_Si_bridges": 40, "oxygens_on_one_Si": 16, "O_O_bonds": 0}, "HSE06_on_that_structure": {"vacuum_step_hafnia_less_silica_eV": -2.759, "slab_gap_eV": 4.356}, "structure_from_the_learned_potentials": {"cell_angstrom": [10.5, 10.5, 30.0], "elements": "O Si Si Si O O O Si O O O O O O O Si O O Si Si O O Si O O Si O O Si O Si O Si O Si O O O Si O O O O O Si Si O O O Si O O O O Si O O Si O O O O O Si O Si O Si Si Si O O O O Hf O O O Hf Hf O Hf O Hf Hf O O Hf O O O O Hf O O O O Hf Hf O O O Hf O O Hf O O O O Hf O Hf Hf O O Hf Hf Hf O O O O O O O O O Hf O O Hf Hf Hf Hf O O O O Hf O O O O Sn W O O O O O W Sn O O O O O O O Sn O O O O O Sn Sn Sn O", "tags": "00010101100101010011101101110001011110000001000010010101011110101100010112121211111222221212111212222222112122211212121121221211112122121122211111111111111111111111111111", "positions_angstrom": [[7.743, 0.365, 5.753], [9.655, 6.299, 8.372], [7.18, 1.645, 6.628], [9.926, 7.54, 11.139], [1.966, 5.513, 5.955], [2.706, 3.877, 9.926], [10.245, 7.582, 7.587], [2.167, 9.064, 10.484], [2.996, 2.554, 12.251], [6.762, 8.245, 5.559], [7.498, 1.3, 8.206], [4.717, 8.576, 14.02], [8.402, 5.485, 7.721], [4.025, 2.947, 14.669], [0.429, 5.288, 8.293], [5.509, 9.973, 13.927], [3.124, 0.401, 6.98], [3.268, 7.054, 7.717], [6.672, 9.852, 16.87], [2.009, 3.415, 11.319], [7.577, 2.904, 14.071], [9.973, 4.476, 6.002], [4.513, 7.195, 11.316], [3.616, 8.561, 11.035], [5.882, 6.712, 7.546], [8.807, 3.487, 14.931], [4.551, 0.688, 13.45], [7.226, 10.097, 10.299], [1.796, 0.036, 7.849], [5.55, 1.588, 6.429], [4.544, 6.226, 8.304], [0.984, 7.972, 10.863], [3.195, 3.532, 8.396], [9.268, 6.876, 9.816], [7.084, 3.103, 12.531], [5.809, 0.282, 17.99], [9.719, 9.308, 15.076], [1.057, 1.199, 8.744], [6.973, 10.341, 8.755], [4.412, 6.795, 5.419], [4.245, 4.676, 7.922], [9.366, 8.758, 5.567], [4.045, 2.17, 8.505], [6.059, 7.328, 11.859], [7.913, 9.271, 6.148], [8.308, 4.665, 6.324], [7.144, 5.593, 5.52], [2.264, 9.379, 8.895], [9.676, 0.454, 10.59], [2.872, 6.86, 6.14], [5.365, 10.351, 8.397], [4.626, 6.422, 9.896], [7.734, 9.245, 7.796], [1.704, 10.5, 11.087], [6.051, 6.814, 5.934], [6.806, 9.981, 12.902], [7.751, 3.126, 6.298], [4.246, 2.272, 13.234], [9.368, 6.659, 17.001], [9.766, 6.291, 12.196], [3.646, 6.399, 12.443], [1.903, 3.441, 7.384], [9.045, 8.726, 11.796], [0.908, 4.65, 6.861], [0.732, 2.481, 10.991], [0.238, 5.312, 13.075], [0.64, 10.018, 6.878], [0.274, 8.526, 6.387], [4.538, 0.976, 7.547], [0.658, 1.023, 10.339], [1.712, 7.989, 5.749], [5.488, 2.973, 12.463], [1.247, 0.788, 14.27], [2.245, 5.831, 22.759], [7.606, 1.028, 18.937], [10.218, 2.336, 22.553], [0.141, 2.68, 18.642], [2.246, 9.332, 22.762], [3.494, 2.045, 20.828], [3.027, 6.014, 20.608], [0.913, 7.898, 17.164], [8.098, 5.877, 20.551], [1.927, 9.631, 18.878], [3.712, 9.33, 24.16], [6.376, 0.588, 23.058], [7.491, 2.339, 22.76], [4.964, 5.837, 22.576], [6.376, 7.585, 23.058], [4.904, 2.613, 19.528], [5.007, 0.584, 24.532], [8.325, 6.92, 14.597], [7.822, 4.088, 24.577], [8.566, 9.304, 20.932], [3.403, 0.377, 16.533], [2.375, 3.974, 20.732], [7.489, 9.337, 22.763], [7.209, 6.016, 18.761], [3.712, 2.33, 24.16], [8.968, 2.336, 24.141], [10.261, 7.586, 24.507], [7.82, 0.588, 24.575], [10.217, 5.835, 22.553], [3.71, 5.831, 24.158], [4.963, 9.336, 22.577], [8.25, 4.41, 16.108], [4.238, 1.751, 17.604], [2.564, 7.58, 24.576], [9.427, 0.203, 19.652], [2.564, 4.081, 24.576], [5.007, 7.582, 24.533], [1.132, 0.581, 23.041], [6.63, 8.227, 17.202], [7.443, 6.186, 16.373], [1.132, 4.081, 23.038], [1.525, 0.608, 20.971], [2.563, 0.58, 24.581], [5.194, 7.226, 18.471], [8.968, 5.835, 24.14], [0.023, 6.806, 18.694], [6.77, 4.395, 20.885], [10.262, 4.082, 24.509], [4.105, 7.806, 20.165], [10.259, 0.585, 24.508], [5.007, 4.084, 24.534], [5.551, 5.62, 17.17], [4.964, 2.338, 22.577], [7.125, 0.233, 20.745], [7.665, 2.909, 18.781], [10.414, 7.529, 15.422], [9.44, 7.892, 19.89], [2.246, 2.329, 22.762], [2.846, 9.318, 20.625], [1.131, 7.582, 23.038], [8.967, 9.335, 24.14], [6.107, 4.137, 18.811], [7.49, 5.836, 22.761], [9.583, 2.199, 15.56], [9.745, 5.266, 19.66], [7.822, 7.585, 24.575], [6.376, 4.086, 23.059], [10.217, 9.335, 22.553], [4.163, 0.256, 20.685], [2.598, 1.814, 18.957], [1.903, 8.545, 14.97], [0.724, 0.795, 18.964], [8.299, 0.054, 11.874], [1.36, 4.653, 12.143], [7.48, 4.614, 12.078], [0.926, 6.353, 14.114], [3.214, 5.882, 15.473], [6.077, 5.617, 14.744], [10.332, 0.549, 15.159], [2.384, 9.248, 16.851], [3.116, 3.597, 17.228], [9.848, 4.262, 13.933], [1.638, 7.559, 20.98], [7.704, 1.867, 11.683], [4.55, 5.457, 19.472], [1.831, 5.79, 18.924], [8.118, 10.472, 17.259], [4.511, 4.475, 15.798], [6.19, 10.226, 15.389], [7.174, 7.698, 21.018], [5.591, 3.108, 16.97], [9.242, 0.534, 13.353], [3.86, 8.038, 17.398], [3.195, 7.273, 14.15], [1.752, 3.784, 18.658], [7.09, 6.241, 13.128], [0.626, 0.272, 16.861]]}, "structure_after_r2SCAN": {"cell_angstrom": [10.5, 10.5, 30.0], "elements": "O Si Si Si O O O Si O O O O O O O Si O O Si Si O O Si O O Si O O Si O Si O Si O Si O O O Si O O O O O Si Si O O O Si O O O O Si O O Si O O O O O Si O Si O Si Si Si O O O O Hf O O O Hf Hf O Hf O Hf Hf O O Hf O O O O Hf O O O O Hf Hf O O O Hf O O Hf O O O O Hf O Hf Hf O O Hf Hf Hf O O O O O O O O O Hf O O Hf Hf Hf Hf O O O O Hf O O O O Sn W O O O O O W Sn O O O O O O O Sn O O O O O Sn Sn Sn O", "tags": "00010101100101010011101101110001011110000001000010010101011110101100010112121211111222221212111212222222112122211212121121221211112122121122211111111111111111111111111111", "positions_angstrom": [[7.743, 0.365, 5.753], [9.655, 6.299, 8.372], [7.18, 1.645, 6.628], [9.936, 7.625, 11.099], [1.966, 5.513, 5.955], [2.712, 3.906, 9.905], [10.245, 7.582, 7.587], [2.194, 9.094, 10.482], [3.025, 2.687, 12.264], [6.762, 8.245, 5.559], [7.498, 1.3, 8.206], [4.808, 8.681, 13.972], [8.402, 5.485, 7.721], [4.178, 3.023, 14.643], [0.429, 5.288, 8.293], [5.55, 10.094, 13.848], [3.124, 0.401, 6.98], [3.268, 7.054, 7.717], [6.807, 10.071, 16.731], [2.019, 3.472, 11.294], [7.644, 3.046, 13.988], [9.973, 4.476, 6.002], [4.589, 7.245, 11.27], [3.641, 8.587, 11.03], [5.882, 6.712, 7.546], [8.864, 3.624, 14.866], [4.582, 0.783, 13.343], [7.244, 10.122, 10.298], [1.796, 0.036, 7.849], [5.55, 1.588, 6.429], [4.544, 6.226, 8.304], [1.002, 8.017, 10.87], [3.195, 3.532, 8.396], [9.27, 6.924, 9.801], [7.14, 3.205, 12.445], [5.953, 0.494, 17.854], [9.839, 9.451, 15.005], [1.057, 1.199, 8.744], [6.973, 10.341, 8.755], [4.412, 6.795, 5.419], [4.245, 4.676, 7.922], [9.366, 8.758, 5.567], [4.045, 2.17, 8.505], [6.144, 7.434, 11.758], [7.913, 9.271, 6.148], [8.308, 4.665, 6.324], [7.144, 5.593, 5.52], [2.264, 9.379, 8.895], [9.707, 0.49, 10.557], [2.872, 6.86, 6.14], [5.365, 10.351, 8.397], [4.654, 6.431, 9.884], [7.734, 9.245, 7.796], [1.745, 10.536, 11.085], [6.051, 6.814, 5.934], [6.854, 10.081, 12.849], [7.751, 3.126, 6.298], [4.312, 2.375, 13.175], [9.542, 6.819, 16.85], [9.751, 6.374, 12.163], [3.774, 6.422, 12.409], [1.903, 3.441, 7.384], [9.054, 8.791, 11.789], [0.908, 4.65, 6.861], [0.761, 2.505, 11.003], [0.295, 5.425, 13.001], [0.64, 10.018, 6.878], [0.274, 8.526, 6.387], [4.538, 0.976, 7.547], [0.697, 1.053, 10.337], [1.712, 7.989, 5.749], [5.542, 3.079, 12.391], [1.31, 0.978, 14.13], [2.488, 6.01, 22.546], [7.765, 1.242, 18.771], [10.461, 2.515, 22.339], [0.332, 2.858, 18.468], [2.489, 9.511, 22.549], [3.718, 2.233, 20.61], [3.229, 6.191, 20.402], [1.101, 8.054, 16.984], [8.301, 6.061, 20.33], [2.108, 9.808, 18.679], [3.954, 9.509, 23.946], [6.619, 0.766, 22.844], [7.734, 2.518, 22.547], [5.206, 6.016, 22.362], [6.619, 7.764, 22.845], [5.103, 2.796, 19.31], [5.249, 0.763, 24.319], [8.463, 7.092, 14.462], [8.065, 4.266, 24.363], [8.765, 9.486, 20.72], [3.549, 0.564, 16.324], [2.55, 4.154, 20.554], [7.731, 9.516, 22.549], [7.392, 6.207, 18.568], [3.954, 2.509, 23.946], [9.211, 2.514, 23.927], [10.503, 7.765, 24.294], [8.063, 0.767, 24.362], [10.46, 6.014, 22.339], [3.953, 6.01, 23.944], [5.206, 9.515, 22.363], [8.336, 4.569, 16.04], [4.392, 1.959, 17.352], [2.806, 7.759, 24.363], [9.596, 0.379, 19.438], [2.806, 4.26, 24.362], [5.25, 7.761, 24.32], [1.374, 0.76, 22.827], [6.806, 8.454, 17.088], [7.609, 6.381, 16.211], [1.374, 4.259, 22.824], [1.69, 0.774, 20.763], [2.806, 0.759, 24.367], [5.358, 7.432, 18.276], [9.211, 6.013, 23.927], [0.228, 6.987, 18.509], [6.99, 4.572, 20.69], [10.504, 4.261, 24.295], [4.292, 7.99, 19.978], [10.502, 0.764, 24.295], [5.25, 4.263, 24.32], [5.708, 5.84, 16.987], [5.207, 2.516, 22.363], [7.316, 0.441, 20.593], [7.866, 3.105, 18.606], [10.552, 7.688, 15.272], [9.642, 8.048, 19.725], [2.489, 2.508, 22.548], [3.026, 9.496, 20.408], [1.374, 7.761, 22.824], [9.21, 9.514, 23.927], [6.298, 4.322, 18.598], [7.733, 6.015, 22.548], [9.656, 2.347, 15.482], [9.943, 5.43, 19.437], [8.064, 7.764, 24.361], [6.619, 4.265, 22.845], [10.459, 9.514, 22.339], [4.334, 0.438, 20.532], [2.785, 1.983, 18.756], [2.008, 8.719, 14.776], [0.899, 0.968, 18.747], [8.324, 0.139, 11.818], [1.365, 4.752, 12.037], [7.556, 4.69, 11.943], [1.051, 6.489, 13.966], [3.336, 6.014, 15.367], [6.25, 5.76, 14.57], [10.392, 0.712, 15.004], [2.524, 9.446, 16.643], [3.303, 3.81, 17.079], [9.917, 4.406, 13.89], [1.833, 7.739, 20.772], [7.739, 1.94, 11.614], [4.751, 5.636, 19.3], [2.032, 5.966, 18.73], [8.254, 10.717, 17.058], [4.706, 4.668, 15.603], [6.245, 10.426, 15.284], [7.358, 7.89, 20.807], [5.785, 3.318, 16.784], [9.286, 0.66, 13.305], [4.029, 8.264, 17.215], [3.277, 7.391, 14.035], [1.929, 3.961, 18.482], [7.288, 6.37, 12.947], [0.765, 0.431, 16.712]]}, "run_times": ["melt and quench of 2 cells with the learned potential PET-MAD, 64 runs (170 atoms): 2,104 to 5,144 s each on 4 vCPUs (AMD EPYC, Intel Xeon).", "r²SCAN relaxation, 128 runs (170 atoms): 124 to 938 s each on 16 vCPUs (AMD EPYC, Intel Xeon).", "HSE06 single point, 3 runs (170 atoms): 432 to 1,078 s each on 16 vCPUs (AMD EPYC, Intel Xeon)."]}